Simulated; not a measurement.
{"formula": "La2Cu3Ga5", "space_group": "P-4m2", "property": "orbital make-up of the electronic states", "method": {"name": "r²SCAN, with Löwdin's projections of the states", "program": "our DFT code", "known_error": "In our tests on 61 crystals, our DFT code and VASP agreed within 0.05 eV on a centre and 1 point on a share nine times in ten, but another choice of orbitals often changes a share by 10 to 60% of itself, and typically moves a centre by 0.1 eV, or by 0.3 for an early metal's d and 0.7 for a metal's p."}, "notes": ["Our DFT code projects the states on free atoms' orbitals, made orthogonal by Löwdin's method, and our own script averages over energy, so counts and shares are approximate.", "A shell's centre is the mean energy of the middle 80% of its filled states, over all its element's atoms, and its marks are the means around their 10% and 90% points. Its count includes its share of the bonds, so a formally empty shell has one too.", "Energies are from the Fermi level, and states are counted down to −12 eV, or −17 for La 5d, Ga 4s and Ga 4p. A shell may have gaps between its marks, so its centre is a mean and needn't be a level. Weight in a distant band can pull a mark far out, and the centre too.", "Densities of states are of both spins, and are converged to about 5%, except beside narrow peaks and in dips. Those at the Fermi level are averaged over about 0.1 eV, so beside a steep edge they take in its tail.", "The rest of the states lies in shells that aren't named, such as most elements' outer s, or in no orbital, as between the atoms. Most metals' empty p shells aren't projected on, so their neighbours' counts and shares take in part of that weight.", "The d shell of La is wide enough to take in part of the neighbours' states, so its weight in the filled states and at the Fermi level can be too high.", "The f shell of La is empty in the free atom, so its count is mixed in from other states, and its weight in the filled states and at the Fermi level depends much on the projection."], "structure": {"cell": {"a": 4.284, "c": 10.22}, "sites": [["La", "2g", 0, 0.5, 0.2438], ["Cu", "1a", 0, 0, 0], ["Cu", "1b", 0.5, 0.5, 0], ["Cu", "1c", 0.5, 0.5, 0.5], ["Ga", "1d", 0, 0, 0.5], ["Ga", "2g", 0, 0.5, 0.6339], ["Ga", "2g", 0, 0.5, 0.8833]], "relaxed_in": "r²SCAN", "starting_structure": "a calculated one from the Materials Project"}, "values": {"filled_shells": {"La 5d": {"electrons_per_atom": 2.2, "centre_eV": -2.23, "lower_mark_eV": -7.0, "upper_mark_eV": -0.3}, "La 4f": {"electrons_per_atom": 0.1, "centre_eV": -1.71, "lower_mark_eV": -4.7, "upper_mark_eV": -0.2}, "Cu 3d": {"electrons_per_atom": 9.7, "centre_eV": -3.11, "lower_mark_eV": -3.8, "upper_mark_eV": -2.3}, "Ga 4s": {"electrons_per_atom": 1.1, "centre_eV": -6.66, "lower_mark_eV": -9.0, "upper_mark_eV": -2.2}, "Ga 4p": {"electrons_per_atom": 2.3, "centre_eV": -2.79, "lower_mark_eV": -7.1, "upper_mark_eV": -0.5}}, "states_at_the_fermi_level_per_eV_per_atom": 0.39, "mean_states_per_eV_per_atom_in_ranges_from_the_fermi_level": {"−1.5 to 0 eV": 0.53, "−0.3 to 0 eV": 0.45, "0 to 0.3 eV": 0.38, "0 to 1.5 eV": 0.29}, "shares_at_the_fermi_level_percent": {"Ga 4p": 39, "La 5d": 36, "Cu 3d": 9, "Ga 4s": 5, "La 4f": 4, "the rest": 7}, "states_at_the_fermi_level_per_eV_per_atom_of_its_element": {"La 5d": 0.71, "La 4f": 0.078, "Cu 3d": 0.12, "Ga 4s": 0.038, "Ga 4p": 0.3}}, "ground_state": {"method": "r²SCAN", "program": "our DFT code", "energy_above_hull_meV_per_atom": 18, "magnetic_order": "none"}, "notes_on_the_results": {"notes": ["Within 1.5 eV of the Fermi level the density of states, per eV and atom and averaged over about 0.1 eV, is highest (0.76) at −0.50 eV. Within 1.5 eV of the Fermi level it is lowest (0.22) at +0.90 eV.", "The remaining notes are on the crystal's structure and ground state.", "Another structure of this formula, one from Alexandria in space group Ibam, lies 18 meV per atom below the crystal."]}, "run_times": {"this_property": ["Our DFT code, r²SCAN single point with density of states (10 atoms, 256 k-points, 1,575-point k-mesh for the density of states): 36 s on 16 vCPUs (AMD EPYC)."]}}